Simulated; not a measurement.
{"formula": "CaHBr", "space_group": "P4/nmm", "property": "dielectric response", "method": {"name": "r²SCAN perturbation theory for the field, and r²SCAN+rVV10 finite displacements for the vibrations, at 0 K", "program": "dft", "known_error": "In our tests against measurements, in r²SCAN, electronic permittivities of main-group and closed-shell compounds were typically 4% too high (65 crystals), and static ones under 20 were 4% off (85, mostly measured at room temperature)."}, "notes": ["The indices and the reflectance, at normal incidence, hold well below the gap and above the vibrations, and the polarisability is by Clausius and Mossotti's relation. A single permittivity is a mean over directions, and the single index and the reflectance follow from the mean electronic permittivity. The principal indices are listed lowest first, and the birefringence is their spread.", "Tensors have x along a and y in the plane of a and b, and a Born tensor is that of the atom at its site's listed position, with a row for each direction of the field.", "The listed frequencies are harmonic, at Γ and transverse, with each degenerate set given once. Stability away from Γ wasn't calculated.", "The remaining notes are on the crystal's structure and ground state.", "The gap in r²SCAN+rVV10 is typically 20 to 30% too narrow, by our tests."], "structure": {"origin_choice": 2, "cell": {"a": 3.834, "c": 7.868}, "sites": [["Ca", "2c", 0.25, 0.25, 0.1638], ["H", "2a", 0.75, 0.25, 0], ["Br", "2c", 0.25, 0.25, 0.6699]], "relaxed_in": "r²SCAN+rVV10", "starting_structure": "a measured one from the Crystallography Open Database"}, "values": {"static_permittivity": 8.02, "electronic_permittivity": 3.74, "ionic_permittivity": 4.29, "refractive_index": 1.93, "principal_refractive_indices": [1.917, 1.94, 1.94], "birefringence": 0.024, "reflectance_below_the_gap": 0.101, "electronic_polarisability_Å3_per_formula_unit": 6.58, "static_permittivity_tensor": [[8.29, 0, 0], [0, 8.29, 0], [0, 0, 7.48]], "electronic_permittivity_tensor": [[3.77, 0, 0], [0, 3.77, 0], [0, 0, 3.67]], "born_charges_e": [{"site": "Ca", "mean": 2.2, "tensor": [[2.3, 0, 0], [0, 2.3, 0], [0, 0, 1.98]]}, {"site": "H", "mean": -0.95, "tensor": [[-0.97, 0, 0], [0, -0.97, 0], [0, 0, -0.91]]}, {"site": "Br", "mean": -1.25, "tensor": [[-1.34, 0, 0], [0, -1.34, 0], [0, 0, -1.06]]}], "infrared_active_frequencies_cm-1": [135, 144, 832, 1042], "permittivity_that_each_adds": [1.04, 2.19, 0.82, 0.23], "other_optical_frequencies_cm-1": [85, 101, 185, 227, 927, 994], "highest_polar_longitudinal_frequency_cm-1": 1136}, "ground_state": {"method": "r²SCAN+rVV10", "program": "dft", "energy_above_hull_meV_per_atom": 0, "magnetic_order": "none"}, "notes_on_the_results": {"notes": ["Of the 4.29 that the ions add to the mean permittivity, 2.19 comes from the vibration at 144 cm⁻¹ (kinetic energy 65% Ca and 34% Br), 1.04 from that at 135 cm⁻¹ (66% Ca and 34% Br) and 0.82 from that at 832 cm⁻¹ (98% H). The polar vibrations' mean frequency, weighted by what each adds and taken over inverse squares, is 162 cm⁻¹.", "The lowest optical vibration's kinetic energy is 90% Br, and the highest one's 99% H.", "The structure's symmetry forbids piezoelectricity."]}, "run_times": {"this_property": ["r²SCAN+rVV10 finite-difference Γ-point phonons with their ground state (6 atoms, 72 k-points): 17 s on 4 vCPUs (AMD EPYC).", "r²SCAN DFPT permittivity and Born charges with their ground state (6 atoms, 72 k-points, further k-points of its own for the field's response): 12 s on 4 vCPUs (AMD EPYC).", "Together these used 1.9 vCPU-minutes."]}}